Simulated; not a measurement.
{"subject": "Diffusion of one W adatom on Ru(0001) under 1.5% of biaxial compression", "series": ["Adatoms on Ru(0001) under 1.5% of biaxial compression, in which the adatom changes", "W adatoms on Ru(0001), under strain, in which the biaxial strain changes"], "substrate": "The cell has Ru₆₄ and one adatom, in 10.62 × 10.62 Å at 60°, and is 21.9 Å high. It was cut from the hcp crystal (a = 2.697 Å in r²SCAN+rVV10, and r²SCAN+rVV10's c/a of 1.577), with close-packed rows along x, and its lowest 32 atoms are held. The clean slab was relaxed in each semilocal method, also from one random shake, which found nothing lower by over 0.02 eV. No other reconstruction was tried, whatever the real face does.", "method": {"r²SCAN+rVV10": "Plane-wave PAW in the DFT code, with a cutoff of 450 eV (the middle of a smooth one), 3 × 3 k-points centred on Γ, Gaussian smearing of 0.15 eV extrapolated to zero, and a dipole correction. Sites and saddles were run without spin, unless a test of each found a lower magnetic state. Each site and saddle is converged to 0.03 eV/Å on DFT's own forces, and each saddle's DFT curvature along its path is negative or nearly zero, unless a doubt says otherwise. Forces had an SCF tolerance of 1e-6 eV an atom, which is looser than the default. Each energy had the default, and the program's search for lower electronic states.", "PBEsol": "Converged in the same way at its own lattice constant (-0.2%), with a cutoff of 420 eV. Its points began at r²SCAN+rVV10's, and it had no search of its own for other sites or paths.", "RPBE": "Converged in the same way at its own lattice constant (+1.4%), with a cutoff of 420 eV. Its points began at r²SCAN+rVV10's, and it had no search of its own for other sites or paths.", "search": "The learned potential PET-MAD-S v1.6.0 and then PET-OMAD-S v1.0.0, corrected to this case's 12 r²SCAN+rVV10 points, proposed the structures. From 6 unlike places it found 2 sites and traced 2 paths between sites, and 1 exchange with one surface atom, of which DFT followed the lowest if it came within about 0.6 eV of the hops. Every energy here is DFT's, but which sites a saddle joins, and the stability of each point in other directions, rest on that corrected potential. An exchange that DFT didn't follow can still end far below the adatom's lowest site.", "left_out": "The energies have no zero-point or thermal part, and no spin–orbit coupling. The cell is neutral, and the surface has no defects but those named."}, "known_errors": ["No measurement on a strained, capped, alloyed or partly covered metal was compared. Against 87 measured barriers on flat faces, mostly of metals, r²SCAN+rVV10's median error is 26% (0.08 eV), more often too high than too low, which misses our mark of 20%. Between cases that share an adatom or a substrate and differ by over 0.1 eV, it has the right order in 169 of 186 pairs, with a mean error of 47% of the mean difference. The measurements have errors too, and those of different laboratories sometimes differ severalfold. On the 67 that all three have, the median errors are 25% in r²SCAN+rVV10, 26% in PBEsol and 19% in RPBE.", "Against 26 measured adsorption energies of metal atoms, nearly all on metals, r²SCAN+rVV10's median error is 26% (0.53 eV; always guessing the measured median gives 15%), and it binds too strongly in 21. That misses our mark of 10%.", "A harder search from other starts, begun on another potential, was made for 24 random cases of this sort. It changed none of 31 barriers by over 0.03 eV, and 2 more had a value in only one of the searches. Rearranged structures are only met by chance, and it met one over 0.1 eV below the usual search's lowest in 1 of those cases. In one its lowest site was 1.6 eV (20%) higher.", "In 15 random cases on flat metals, two more layers with a finer k-mesh and more vacuum changed barriers by a mean of 0.01 eV (2% of their mean size) and at most 0.03 eV, and adsorption energies by a mean of 0.04 eV (1% or less of their mean size) and at most 0.14 eV. In 1 case the larger cell gave no barrier. In one more the two cells' lowest sites were unlike structures, 2.8 eV apart.", "In 11 random cases on flat metals, a wider cell changed barriers by a mean of 0.01 eV (3% of their mean size) and at most 0.07 eV, and adsorption energies by a mean of 0.04 eV (1% of their mean size) and at most 0.11 eV. In one more the two cells' lowest sites were unlike structures, 1.1 eV apart."], "meanings": "An adsorption energy is from the clean slab and the free atom, and is negative where the atom binds. A barrier for hopping is the highest saddle on the lowest route that was found from the adatom's lowest site to a copy of it, less that site's energy. A structure counts as rearranged, and not as a site, if an atom of the slab has left its place, or if the adatom lies over 2 Å below where it would touch the slab from above (by covalent radii).", "energies_eV": {"barrier for hopping, in the easiest direction": {"r²SCAN+rVV10": 0.651, "PBEsol": 0.638, "RPBE": 0.609}, "adsorption energy": {"r²SCAN+rVV10": -6.695, "PBEsol": -7.513, "RPBE": -6.191}}, "agreement_between_methods": ["The barrier for hopping spans 0.042 eV among these 3 methods, or 7% of their mean size.", "The adsorption energy spans 1.322 eV among these 3 methods, or 19% of their mean size.", "They agree on the sign of each energy that more than one of them gives."], "rates_per_second": {"about": "At 25, 100, 250 and 400 °C, for crossing one copy of that saddle from the site that its barrier counts from, by transition-state theory with no tunnelling or recrossing. Every method takes r²SCAN+rVV10's prefactors, which treat the adatom alone, on a held slab, as a quantum harmonic oscillator. The prefactors haven't been checked against measurements, and an error of 0.1 eV in a barrier changes a rate 49-fold at 25 °C and 5.6-fold at 400 °C.", "hopping, in the easiest direction": {"prefactor": "2.4e12, 2.4e12, 2.4e12, 2.4e12 (from vibrations of 2.9, 2.9 and 6.0 THz at the site, and 3.5 and 5.8 THz across the saddle)", "r²SCAN+rVV10": "2.4e1, 3.9e3, 1.3e6, 3.2e7", "PBEsol": "4.0e1, 5.9e3, 1.7e6, 4.1e7", "RPBE": "1.2e2, 1.4e4, 3.3e6, 6.7e7", "fastest_over_slowest": "5.1, 3.7, 2.5, 2.1"}}, "routes_in_r²SCAN+rVV10": {"barrier for hopping, in the easiest direction": "Routes of this height span the whole plane. On the corrected potential one of them has 2 moves, of 1.5 and 1.5 Å, and advances by (2.7, 0.0) Å."}, "sites_and_saddles_in_r²SCAN+rVV10": {"lowest site": {"place": "an hcp hollow (above an atom of the second layer)", "nearest_neighbours_A": "3 Ru at 2.33", "height_over_the_clean_slab's_outermost_atom_A": 1.77, "most_displaced_atom_of_the_slab": "Ru, by 0.14 Å", "adatom's_Bader_charge_e": 0.51, "adatom's_Hirshfeld_moment_muB": 0.0, "change_in_the_work_function_eV": -0.75, "atoms_around_the_adatom_A": "W 0.00 0.00 0.00; Ru -1.42 -0.82 -1.66; Ru 1.42 -0.82 -1.66; Ru 0.00 1.63 -1.66; Ru 0.00 -3.08 -1.75; Ru 2.66 1.54 -1.75; Ru -2.66 1.54 -1.75; Ru 0.00 0.00 -3.88"}, "saddle of the hop": {"energy_over_the_lowest_site_eV": 0.651, "place": "0.2 Å from a bridge", "nearest_neighbours_A": "2 Ru at 2.26, 1 Ru at 2.65", "height_over_the_clean_slab's_outermost_atom_A": 1.77, "most_displaced_atom_of_the_slab": "Ru, by 0.15 Å", "adatom's_Bader_charge_e": 0.48, "adatom's_Hirshfeld_moment_muB": 0.0, "change_in_the_work_function_eV": -0.74, "adatom's_rough_share_of_the_motion_along_the_path": 0.88, "atoms_around_the_adatom_A": "W 0.00 0.00 0.00; Ru -0.58 -1.36 -1.71; Ru 0.89 1.18 -1.71; Ru -1.81 1.05 -1.62; Ru 2.17 -1.25 -1.69; Ru -0.50 3.37 -1.76; Ru -3.17 -1.25 -1.76; Ru 0.84 -0.48 -3.87; Ru 3.52 1.06 -1.77; Ru 0.84 -3.57 -1.77"}, "other site 1": {"energy_over_the_lowest_site_eV": 0.487, "place": "an fcc hollow (above no atom of the second layer)", "nearest_neighbours_A": "3 Ru at 2.33", "height_over_the_clean_slab's_outermost_atom_A": 1.81, "most_displaced_atom_of_the_slab": "Ru, by 0.15 Å", "adatom's_Bader_charge_e": 0.53, "adatom's_Hirshfeld_moment_muB": 0.0, "change_in_the_work_function_eV": -0.73, "atoms_around_the_adatom_A": "W 0.00 0.00 0.00; Ru -1.40 0.81 -1.68; Ru 1.40 0.81 -1.68; Ru 0.00 -1.62 -1.68; Ru -2.67 -1.54 -1.78; Ru 0.00 3.08 -1.78; Ru 2.67 -1.54 -1.78; Ru 1.32 -0.76 -3.91; Ru 0.00 1.53 -3.91; Ru -1.32 -0.76 -3.91"}}, "clean_surface": {"work_function_eV": {"r²SCAN+rVV10": 5.23, "PBEsol": 5.25, "RPBE": 4.91}, "top_layer's_d_band_centre_from_the_Fermi_level_eV": {"r²SCAN+rVV10": {"Ru": -1.63}}}, "free_atom": {"moment_muB": {"r²SCAN+rVV10": 6.0, "PBEsol": 6.0, "RPBE": 6.0}, "note": "Each is that method's lowest state, while the real atom has 4 unpaired electrons (by ASE's table)."}, "run_times": ["r²SCAN+rVV10 relaxation of a bulk metal in the DFT code (2 atoms): 12 s on 8 vCPUs (AMD EPYC).", "r²SCAN+rVV10 relaxation of a clean slab (64 atoms): 849 s on 16 vCPUs (AMD EPYC).", "search for sites and paths on the learned potential PET-MAD-S v1.6.0 (65 atoms): 164 s on 8 vCPUs (AMD EPYC).", "r²SCAN+rVV10 single points that steer the search in the DFT code, 2 runs (65 atoms): 284 to 369 s each on 16 vCPUs (Intel Xeon, Intel Xeon 6975P-C).", "search for sites and paths on the learned potential PET-OMAD-S v1.0.0, corrected to the DFT points so far, 3 runs (65 atoms): 85 to 163 s each on 8 vCPUs (AMD EPYC).", "r²SCAN+rVV10 points that settle a minimum, and its search for lower states, in the DFT code, 2 runs (65 atoms): 554 to 1,800 s each on 16 vCPUs (Intel Xeon).", "r²SCAN+rVV10 points that settle a saddle, and its search for lower states, in the DFT code (65 atoms): 2,082 s on 16 vCPUs (Intel Xeon).", "r²SCAN+rVV10 single point of a clean slab, with the search for lower states, in the DFT code (64 atoms): 1,135 s on 16 vCPUs (AMD EPYC).", "r²SCAN+rVV10 states of a free atom in the DFT code (1 atoms): 31 s on 8 vCPUs (AMD EPYC).", "r²SCAN+rVV10 single points for the adatom's vibrations in the DFT code, 2 runs (65 atoms): 213 to 275 s each on 16 vCPUs (AMD EPYC, Intel Xeon).", "PBEsol relaxation of a bulk metal in the DFT code (2 atoms): 8 s on 8 vCPUs (AMD EPYC).", "PBEsol relaxation of a clean slab, 2 runs (64 atoms): 26 to 295 s each on 16 vCPUs (AMD EPYC).", "PBEsol single point of a clean slab, with the search for lower states, in the DFT code (64 atoms): 287 s on 16 vCPUs (AMD EPYC).", "PBEsol states of a free atom in the DFT code (1 atoms): 13 s on 8 vCPUs (AMD EPYC).", "PBEsol points that settle a minimum, and its search for lower states, in the DFT code (65 atoms): 234 s on 16 vCPUs (Intel Xeon).", "PBEsol points that settle a saddle, and its search for lower states, in the DFT code (65 atoms): 330 s on 16 vCPUs (Intel Xeon).", "RPBE relaxation of a bulk metal in the DFT code (2 atoms): 8 s on 8 vCPUs (AMD EPYC).", "RPBE relaxation of a clean slab, 2 runs (64 atoms): 19 to 280 s each on 16 vCPUs (AMD EPYC).", "RPBE single point of a clean slab, with the search for lower states, in the DFT code (64 atoms): 216 s on 16 vCPUs (AMD EPYC).", "RPBE states of a free atom in the DFT code (1 atoms): 13 s on 8 vCPUs (AMD EPYC).", "RPBE points that settle a minimum, and its search for lower states, in the DFT code (65 atoms): 236 s on 16 vCPUs (Intel Xeon).", "RPBE points that settle a saddle, and its search for lower states, in the DFT code (65 atoms): 785 s on 16 vCPUs (Intel Xeon)."]}